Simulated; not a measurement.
{"formula": "LaSbS2Br2", "space_group": "P2_1/c", "property": "relaxed structure and ground state", "method": {"name": "r²SCAN", "program": "dft", "spin_orbit_shift_from": {"band gap": "r²SCAN+SOC", "formation energy": "r²SCAN+SOC"}, "in_general": "The crystal is relaxed with density functional theory in a plane-wave PAW code, using r²SCAN, a meta-GGA functional, with spin. DFT starts from a learned potential's guess (PET-MAD or PET-OMat) where that lies near the starting structure, and from the starting structure too where the guess goes far. A few collinear magnetic orders are tried wherever a moment survives, and the relaxation keeps the starting symmetry unless such an order lowers it. All this is at 0 K, for perfectly ordered crystals, without zero-point energy, spin–orbit coupling, a Hubbard U or long-range dispersion forces."}, "values": {"volume_Å3_per_atom": 29.61, "density_g_per_cm3": 4.53, "formation_energy_eV_per_atom": -1.525, "cohesive_energy_eV_per_atom": 4.03, "band_gap_eV": 2.51, "least_direct_gap_eV": 2.56, "formation_energy_with_spin_orbit_eV_per_atom": -1.52, "band_gap_with_spin_orbit_eV": 2.45, "magnetic_order": "none"}, "structure": {"cell": {"a": 8.799, "b": 9.33, "c": 17.833, "beta": 103.91}, "sites": [["La", "4e", 0.1142, 0.1363, 0.2371], ["La", "4e", 0.3777, 0.6317, 0.2552], ["Sb", "4e", 0.2248, 0.6615, 0.9417], ["Sb", "4e", 0.2281, 0.0421, 0.9491], ["S", "4e", 0.0251, 0.65, 0.4447], ["S", "4e", 0.1605, 0.665, 0.8024], ["S", "4e", 0.1624, 0.0624, 0.8096], ["S", "4e", 0.4248, 0.6489, 0.4455], ["Br", "4e", 0.0573, 0.6276, 0.1308], ["Br", "4e", 0.339, 0.5573, 0.6614], ["Br", "4e", 0.3436, 0.1737, 0.6683], ["Br", "4e", 0.4212, 0.1297, 0.3647]], "relaxed_in": "r²SCAN", "starting_structure": "a measured one from the Crystallography Open Database", "before_relaxation": {"space_group": "P2_1/c", "cell": {"a": 8.785, "b": 9.236, "c": 17.372, "beta": 104.09}, "sites": [["La", "4e", 0.1139, 0.1351, 0.2366], ["La", "4e", 0.3776, 0.6301, 0.2555], ["Sb", "4e", 0.2269, 0.6602, 0.946], ["Sb", "4e", 0.2304, 0.0446, 0.9536], ["S", "4e", 0.027, 0.6493, 0.4481], ["S", "4e", 0.1606, 0.666, 0.804], ["S", "4e", 0.1632, 0.0655, 0.8117], ["S", "4e", 0.4266, 0.6484, 0.448], ["Br", "4e", 0.0549, 0.6247, 0.1274], ["Br", "4e", 0.3385, 0.5607, 0.6593], ["Br", "4e", 0.3421, 0.1756, 0.6652], ["Br", "4e", 0.4224, 0.1276, 0.3679]]}}, "measured": ["Measured at an unlisted temperature: a = 8.785 Å, b = 9.236 Å, c = 17.372 Å and β = 104.09° (Gout et al., Journal of Solid State Chemistry 158, 218, 2001; COD 1526152). The relaxed volume is 4.0% larger. In the measured cell, the relaxed fractional coordinates put every atom within 0.08 Å of its measured place."], "notes_on_the_results": {"notes": ["Relaxed LaSbS₂Br₂: space group P2_1/c, 48 atoms in the primitive cell, 29.61 Å³ per atom, 4.53 g/cm³", "Neighbours: La1 has 5 S at 2.99 to 3.18 Å and 4 Br (2 at 3.09, 1 at 3.15 and 1 at 3.21 Å). La2 has 3 S (1 at 2.95, 1 at 2.96 and 1 at 3.32 Å) and 6 Br at 3.09 to 3.33 Å [LaS₃Br₆ tricapped trigonal prism]. Sb1 has 3 S (1 at 2.41, 1 at 2.49 and 1 at 2.50 Å) [SbS₃ trigonal pyramid]. Sb2 has 5 S (3 at 2.42 to 2.52 and 2 at 3.33 to 3.40 Å) [SbS₃ trigonal pyramid]. S1 has 2 Sb at 2.50 and 2.52 Å (90° apart) and 1 La at 3.18 Å. S2 and S3 have 1 Sb at 2.41 to 2.42 Å and 3 La at 2.95 to 3.08 Å. S4 has 3 Sb (1 at 2.49, 1 at 2.50 and 1 at 3.33 Å, the nearest two 91° apart) and 1 La at 3.32 Å. Br1 and Br4 have 2 La at 3.09 to 3.14 Å (89 to 92° apart). Br2 has 3 La (1 at 3.12, 1 at 3.21 and 1 at 3.33 Å). Br3 has 3 La (1 at 3.09, 1 at 3.15 and 1 at 3.22 Å). The shortest Sb–Sb distance is 3.55 Å and Sb–Br 3.66 Å.", "The strongest bonds, judged by their lengths, form layers, and the shortest contact between those is Sb–S at 3.33 Å.", "Formation energy: −1.525 eV per atom, from double hcp La (space group P6_3/mmc), rhombohedral Sb (space group R-3m), orthorhombic S₈ (space group Fddd) and solid Br₂ (space group Cmce).", "Magnetism: no moments survive from a start with parallel spins.", "Band gap (r²SCAN): 2.51 eV, indirect, from a point near k = (0.5, 0.25, 0) to a point near k = (0.21, 0, −0.51). At their nearest, the two edges' k-points lie 0.29 Å⁻¹ apart. The least direct gap is 2.56 eV, at a point near k = (0.29, 0, −0.58). Here k is in the reciprocal axes of the conventional cell.", "Band gap in r²SCAN, with spin–orbit coupling: 2.45 eV, against 2.51 eV without it. With it the least direct gap is 2.49 eV.", "In r²SCAN the coupling raises the formation energy by 0.005 eV per atom, to −1.520."]}, "run_times": {"this_calculation": ["The learned potential PET-MAD, first guess at the structure, which DFT may not use (48 atoms): 16 s on 4 vCPUs (AMD EPYC).", "r²SCAN single point, 2 runs (48 atoms): 10 s (9 k-points) and 32 s (12 k-points, spin-polarised) on 16 vCPUs (AMD EPYC).", "r²SCAN relaxation, 2 runs (48 atoms): 28 s (36 k-points, 2 steps) and 1.8 min (12 k-points, 8 steps) on 16 vCPUs.", "r²SCAN single point with band energies, 3 runs (48 atoms, 12 k-points): from 43 s (bands at 38 k-points) to 51 s (bands at 37 k-points) on 16 vCPUs, summing to 2.3 min.", "r²SCAN+SOC single point with band energies (48 atoms, 9 k-points, bands at 15 k-points): 89 s on 16 vCPUs (AMD EPYC).", "Together these used 1.8 vCPU-hours."]}}